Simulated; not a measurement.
{"material": "amorphous SiO₂/largely crystalline HfO₂ with an oxide layer of 75% Zr and 25% Ti", "family": "dipole layers between amorphous silica and largely crystalline hafnia", "design": {"dopant": "Zr", "codopant": "Ti", "share": 25}, "added_cations_1e14_per_cm2": {"Ti": 1.81, "Zr": 5.44}, "method": "Learned potentials made this structure. NEP89 quenched the two films, and PET-MAD relaxed them, and then, with every mass set to 25 u, melted the middle of the stack at 5000 K, held it at 3200 K for 4.5 ps, cooled it to 1400 K in 9 ps and then to 100 K, and relaxed it. r²SCAN at 500 eV (PAW, Γ point, dipole correction) then relaxed it for up to 12 steps, towards 0.12 eV/Å. Atoms tagged 0 stayed where the potentials put them, and those tagged 2 moved as one body. The undoped stacks' and crystalline oxides' values were calculated beforehand in the DFT code, with the same PAW files. A threshold shift is the vacuum step of a blank, which is the same stack with a layer of HfO₂, less this stack's.", "check_against_measurements": "This method missed its check: for six elements, differences between mean shifts were 0.32 V off, where 0.25 was allowed and predicting no change gives 0.44. That supports a large change's direction, and not its size. The other quantities are unchecked. Measured with Ti alone, in other stacks: about +0.25 V for 1 nm of its oxide (Maeng et al., Applied Physics Letters 96, 082905, 2010). No measured shift was compared for Zr.", "limits": "There is no silicon channel, gate metal or fixed charge, and the layer was put at the interface by hand. The potentials have no explicit long-range electrostatics. PET-MAD's energies favour large dipoles more than r²SCAN's do, so it probably exaggerates differences between layers. The slab's free faces can set its gap. The melt's height is fixed by an assumed volume for each oxide, which the added thickness mostly repeats.", "note": "This is one small glass. Its step scatters from glass to glass by 0.6 to 1.2 V, depending on the layer, so only the mean of many is a prediction. A state's shares are as the DFT code divides it among the atoms, and another division would give other shares.", "zero_of_the_shifts": "The blank only adds HfO₂ to HfO₂, which should shift nothing, yet its vacuum step lies 0.26 ± 0.05 V from that of the stack with no layer, for an unknown cause. So the zero of these shifts is unsure by about that much, and those from the blank were mostly more negative than the measured ones. This layer's mean shift is negative from the blank and positive from the stack with no layer, so the calculation doesn't show which way it moves a threshold.", "threshold_shift_of_all_cells_V": {"mean": -0.047, "standard_error": 0.061, "cells": 127, "mean_from_the_stack_with_no_layer": 0.218}, "r2SCAN": {"vacuum_step_hafnia_less_silica_eV": -0.881, "slab_gap_eV": 3.499, "highest_filled_state_shares": {"Si": 0.0, "O": 0.95, "Hf": 0.04, "Zr": 0.01, "Ti": 0.0}, "lowest_empty_state_shares": {"Si": 0.01, "O": 0.24, "Hf": 0.01, "Zr": 0.16, "Ti": 0.58}, "threshold_shift_V": -0.952, "largest_force_left_eV_per_angstrom": 0.083, "dopants": {"Ti": {"effective_coordination_number": 4.22, "oxygen_bond_angstrom": 1.849, "share_of_its_oxygens_on_Si": 0.33, "share_of_its_oxygens_on_Hf": 0.56}, "Zr": {"effective_coordination_number": 5.48, "oxygen_bond_angstrom": 2.097, "share_of_its_oxygens_on_Si": 0.37, "share_of_its_oxygens_on_Hf": 0.59}}, "Si_O_Si_bridges": 43, "oxygens_on_one_Si": 10, "O_O_bonds": 0}, "structure_from_the_learned_potentials": {"cell_angstrom": [10.5, 10.5, 29.0], "elements": "Si O O O O Si O Si O O O O O O O O Si O O O O Si Si O Si Si Si Si O O O O O O O O O Si O O O Si Si O O O Si O Si Si Si Si O O Si O O O O O O O Si Si O O Si Si O Si O O Hf O O O Hf O O Hf O Hf Hf Hf O O O Hf Hf Hf O O O O O O O O O O O Hf O Hf Hf O O O Hf Hf O Hf O Hf O O O O O Hf Hf O O O O O Hf O O O O Hf Hf O Hf O O O O O O O Hf Hf O Zr Ti Zr O O O Zr O O O O O Zr Zr O O O O O O Zr Ti O", "tags": "111110011001101000000000011101110111111111001001100110110110101100000001212111111121211212121212122122221121111111212222212221112212211122221222111111111111111111111111", "positions_angstrom": [[1.439, 9.227, 11.229], [6.852, 4.419, 11.801], [9.516, 7.322, 14.802], [0.109, 8.578, 11.864], [4.028, 0.049, 10.289], [8.188, 0.898, 6.741], [1.486, 5.811, 5.092], [3.352, 0.857, 11.499], [7.884, 8.15, 13.018], [5.612, 6.841, 7.089], [10.018, 4.666, 8.351], [8.656, 3.536, 10.206], [0.486, 4.992, 14.605], [2.063, 1.444, 7.712], [8.271, 9.366, 10.66], [3.98, 1.221, 5.763], [5.26, 0.381, 6.334], [0.76, 6.857, 7.407], [5.217, 0.581, 7.935], [10.128, 4.132, 5.845], [8.543, 2.496, 7.068], [6.962, 6.324, 7.887], [1.515, 7.2, 6.001], [6.756, 0.891, 5.929], [4.861, 9.972, 9.043], [2.066, 6.365, 10.998], [10.07, 2.765, 10.398], [9.346, 1.577, 13.158], [9.312, 0.175, 5.767], [5.94, 3.823, 14.207], [8.818, 6.039, 11.165], [1.077, 6.051, 12.322], [3.102, 7.544, 6.215], [1.207, 1.733, 16.902], [4.308, 1.235, 12.723], [2.155, 10.401, 12.203], [6.171, 9.322, 9.62], [2.27, 3.664, 11.366], [1.345, 10.15, 9.883], [10.392, 1.736, 9.173], [6.871, 5.491, 9.334], [7.272, 4.073, 13.341], [1.259, 4.335, 5.806], [4.125, 8.691, 8.35], [1.293, 6.134, 9.632], [7.865, 5.227, 7.022], [2.407, 1.551, 6.082], [6.455, 7.941, 18.258], [5.104, 0.164, 13.683], [0.943, 5.465, 8.228], [9.067, 4.085, 7.1], [7.683, 9.177, 9.112], [3.595, 2.771, 20.163], [0.387, 9.993, 7.631], [7.69, 9.565, 12.214], [10.086, 1.888, 11.757], [1.448, 0.438, 5.386], [8.594, 0.169, 12.951], [3.076, 5.071, 11.038], [7.754, 7.709, 8.32], [0.85, 3.751, 10.579], [8.077, 10.421, 8.086], [7.803, 4.913, 10.573], [1.745, 5.147, 13.644], [0.643, 8.482, 5.449], [5.111, 9.277, 6.01], [0.287, 9.986, 6.008], [4.492, 8.036, 6.893], [2.027, 2.975, 5.348], [0.948, 0.635, 8.632], [1.867, 4.512, 7.309], [2.894, 2.27, 10.87], [8.531, 9.736, 22.369], [7.653, 6.132, 16.429], [4.65, 9.729, 23.856], [6.404, 3.333, 16.92], [10.154, 0.996, 19.849], [0.115, 9.93, 16.05], [8.829, 2.651, 20.186], [2.346, 6.195, 18.477], [3.534, 0.942, 18.373], [5.078, 7.913, 19.802], [0.696, 0.975, 23.466], [2.576, 9.616, 18.499], [7.416, 0.987, 22.086], [10.243, 6.124, 17.033], [1.524, 8.416, 14.398], [5.948, 0.982, 23.48], [7.802, 6.395, 18.47], [3.288, 6.22, 22.375], [3.627, 9.675, 20.265], [1.841, 9.722, 23.894], [6.154, 2.867, 19.686], [4.65, 6.224, 23.857], [3.593, 6.217, 20.26], [1.843, 6.22, 23.894], [2.686, 9.563, 16.415], [7.096, 6.236, 23.908], [1.845, 2.721, 23.893], [3.776, 4.626, 18.206], [4.7, 4.48, 21.892], [0.698, 7.973, 23.471], [4.696, 0.977, 21.894], [0.697, 4.473, 23.47], [2.615, 2.853, 18.085], [0.923, 9.946, 19.709], [4.653, 2.732, 23.849], [3.664, 2.798, 16.264], [7.678, 2.607, 18.252], [10.276, 8.023, 19.805], [0.882, 2.536, 19.627], [5.037, 0.998, 19.74], [0.856, 6.196, 19.94], [10.311, 4.394, 19.685], [9.943, 0.987, 21.883], [6.479, 0.909, 18.189], [9.948, 7.981, 21.887], [4.7, 7.972, 21.897], [9.9, 9.736, 23.841], [5.947, 4.482, 23.482], [8.534, 6.236, 22.375], [3.729, 7.933, 18.354], [7.418, 7.984, 22.09], [7.096, 2.734, 23.902], [7.093, 9.734, 23.899], [9.031, 8.078, 18.235], [4.893, 4.45, 19.841], [6.093, 9.718, 19.954], [2.17, 0.972, 22.078], [9.902, 6.23, 23.848], [9.113, 2.916, 16.331], [8.532, 2.737, 22.371], [3.286, 9.723, 22.377], [8.876, 6.358, 20.234], [7.403, 7.732, 15.185], [8.679, 4.475, 18.395], [9.945, 4.484, 21.886], [2.174, 7.971, 22.085], [7.418, 4.489, 22.091], [2.17, 4.472, 22.08], [1.17, 8.038, 18.255], [9.904, 2.732, 23.843], [5.949, 7.98, 23.484], [3.286, 2.724, 22.372], [1.278, 4.429, 18.195], [0.476, 7.825, 16.243], [10.118, 1.328, 16.335], [1.805, 10.292, 14.805], [6.183, 5.999, 19.703], [8.226, 5.301, 13.899], [3.915, 9.644, 14.167], [3.532, 7.653, 15.066], [8.269, 2.753, 13.444], [8.834, 9.746, 20.204], [6.156, 9.956, 12.632], [5.693, 1.035, 14.9], [3.04, 6.018, 13.982], [7.538, 9.661, 18.327], [9.3, 4.947, 15.807], [10.459, 1.35, 14.353], [2.321, 6.763, 16.436], [5.46, 7.451, 15.045], [7.594, 9.3, 16.262], [2.482, 7.934, 11.072], [9.108, 0.935, 18.029], [9.604, 6.991, 12.729], [5.332, 2.746, 15.606], [2.091, 3.691, 12.978]]}, "structure_after_r2SCAN": {"cell_angstrom": [10.5, 10.5, 29.0], "elements": "Si O O O O Si O Si O O O O O O O O Si O O O O Si Si O Si Si Si Si O O O O O O O O O Si O O O Si Si O O O Si O Si Si Si Si O O Si O O O O O O O Si Si O O Si Si O Si O O Hf O O O Hf O O Hf O Hf Hf Hf O O O Hf Hf Hf O O O O O O O O O O O Hf O Hf Hf O O O Hf Hf O Hf O Hf O O O O O Hf Hf O O O O O Hf O O O O Hf Hf O Hf O O O O O O O Hf Hf O Zr Ti Zr O O O Zr O O O O O Zr Zr O O O O O O Zr Ti O", "tags": "111110011001101000000000011101110111111111001001100110110110101100000001212111111121211212121212122122221121111111212222212221112212211122221222111111111111111111111111", "positions_angstrom": [[1.603, 9.258, 11.18], [7.076, 4.461, 11.795], [9.911, 7.332, 14.667], [0.298, 8.579, 11.8], [4.069, 0.031, 10.294], [8.188, 0.898, 6.741], [1.486, 5.811, 5.092], [3.486, 0.933, 11.466], [8.13, 8.182, 12.968], [5.612, 6.841, 7.089], [10.018, 4.666, 8.351], [8.786, 3.553, 10.204], [1.015, 5.034, 14.647], [2.063, 1.444, 7.712], [8.427, 9.323, 10.553], [3.98, 1.221, 5.763], [5.26, 0.381, 6.334], [0.76, 6.857, 7.407], [5.217, 0.581, 7.935], [10.128, 4.132, 5.845], [8.543, 2.496, 7.068], [6.962, 6.324, 7.887], [1.515, 7.2, 6.001], [6.756, 0.891, 5.929], [4.861, 9.972, 9.043], [2.228, 6.424, 10.891], [10.214, 2.814, 10.324], [9.678, 1.548, 13.056], [9.312, 0.175, 5.767], [6.375, 3.922, 14.191], [8.98, 6.097, 11.016], [1.322, 6.085, 12.267], [3.102, 7.544, 6.215], [1.758, 1.793, 16.711], [4.5, 1.317, 12.639], [2.3, 10.454, 12.172], [6.2, 9.341, 9.608], [2.444, 3.726, 11.197], [1.423, 10.204, 9.87], [10.391, 1.747, 9.111], [6.927, 5.48, 9.328], [7.666, 4.057, 13.255], [1.259, 4.335, 5.806], [4.125, 8.691, 8.35], [1.323, 6.194, 9.605], [7.865, 5.227, 7.022], [2.407, 1.551, 6.082], [7.207, 8.019, 17.986], [5.418, 0.234, 13.49], [0.943, 5.465, 8.228], [9.067, 4.085, 7.1], [7.703, 9.172, 9.085], [4.338, 2.832, 19.899], [0.387, 9.993, 7.631], [7.982, 9.582, 12.119], [10.39, 1.954, 11.673], [1.448, 0.438, 5.386], [8.989, 0.118, 12.817], [3.235, 5.13, 10.818], [7.754, 7.709, 8.32], [1.019, 3.787, 10.404], [8.077, 10.421, 8.086], [7.945, 4.952, 10.518], [2.132, 5.212, 13.534], [0.643, 8.482, 5.449], [5.111, 9.277, 6.01], [0.287, 9.986, 6.008], [4.492, 8.036, 6.893], [2.027, 2.975, 5.348], [0.948, 0.635, 8.632], [1.867, 4.512, 7.309], [3.051, 2.307, 10.755], [9.352, 9.811, 22.095], [8.117, 6.15, 16.21], [5.471, 9.804, 23.581], [6.912, 3.376, 16.823], [10.909, 1.1, 19.586], [0.665, 9.963, 15.93], [9.59, 2.746, 19.93], [3.066, 6.26, 18.23], [4.202, 1.019, 18.097], [5.811, 7.967, 19.503], [1.518, 1.05, 23.192], [3.297, 9.675, 18.181], [8.237, 1.062, 21.812], [10.628, 6.188, 16.978], [1.917, 8.408, 14.238], [6.769, 1.057, 23.206], [8.572, 6.497, 18.183], [4.109, 6.295, 22.101], [4.39, 9.728, 19.96], [2.662, 9.797, 23.62], [6.886, 2.896, 19.539], [5.472, 6.299, 23.583], [4.387, 6.303, 19.989], [2.664, 6.294, 23.62], [3.278, 9.599, 16.126], [7.917, 6.311, 23.634], [2.667, 2.796, 23.619], [4.432, 4.672, 17.985], [5.522, 4.555, 21.618], [1.52, 8.048, 23.197], [5.518, 1.052, 21.62], [1.519, 4.547, 23.196], [3.24, 2.934, 17.895], [1.678, 10.062, 19.407], [5.475, 2.807, 23.575], [4.159, 2.901, 16.037], [8.311, 2.666, 18.055], [11.021, 8.138, 19.54], [1.618, 2.658, 19.388], [5.72, 1.046, 19.475], [1.627, 6.274, 19.701], [11.002, 4.525, 19.393], [10.764, 1.062, 21.608], [7.116, 0.975, 17.929], [10.769, 8.056, 21.613], [5.522, 8.047, 21.623], [10.722, 9.811, 23.566], [6.768, 4.557, 23.208], [9.355, 6.311, 22.101], [4.452, 7.983, 18.036], [8.24, 8.059, 21.815], [7.918, 2.808, 23.628], [7.914, 9.808, 23.625], [9.787, 8.259, 17.924], [5.652, 4.514, 19.56], [6.846, 9.778, 19.708], [2.991, 1.047, 21.804], [10.723, 6.305, 23.574], [9.609, 2.918, 16.119], [9.353, 2.812, 22.097], [4.108, 9.798, 22.102], [9.667, 6.433, 19.933], [7.839, 7.87, 15.13], [9.285, 4.51, 18.127], [10.766, 4.559, 21.612], [2.995, 8.046, 21.811], [8.239, 4.564, 21.817], [2.991, 4.547, 21.806], [1.88, 8.099, 18.025], [10.725, 2.807, 23.568], [6.77, 8.055, 23.21], [4.107, 2.799, 22.098], [1.916, 4.537, 17.89], [0.914, 7.858, 16.117], [10.672, 1.364, 16.156], [2.218, 10.278, 14.56], [6.946, 6.048, 19.4], [8.774, 5.2, 13.705], [4.289, 9.615, 13.845], [3.979, 7.692, 14.85], [8.532, 2.656, 13.342], [9.615, 9.818, 19.96], [6.485, 10.122, 12.417], [6.049, 1.041, 14.721], [3.466, 6.066, 13.722], [8.242, 9.777, 18.12], [9.767, 4.951, 15.688], [10.862, 1.331, 14.174], [2.791, 6.792, 16.213], [5.908, 7.596, 14.962], [8.189, 9.5, 16.052], [2.66, 7.99, 10.96], [9.741, 1.003, 17.849], [9.819, 6.962, 12.615], [5.838, 2.758, 15.509], [2.348, 3.757, 12.812]]}, "run_times": ["melt and quench of 2 cells with the learned potential PET-MAD, 64 runs (168 atoms): 2,771 to 4,837 s each on 4 vCPUs (AMD EPYC, Intel Xeon).", "r²SCAN relaxation, 128 runs (168 atoms): 106 to 725 s each on 16 vCPUs (AMD EPYC, Intel Xeon).", "HSE06 single point, 4 runs (168 atoms): 511 to 561 s each on 16 vCPUs (AMD EPYC)."]}